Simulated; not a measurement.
{"formula": "AcAgOS", "space_group": "P4/nmm", "property": "orbital make-up of the electronic states", "method": {"name": "r²SCAN, with Löwdin's projections of the states", "program": "our DFT code", "known_error": "In our tests on 61 crystals, our DFT code and VASP agreed within 0.05 eV on a centre and 1 point on a share nine times in ten, but another choice of orbitals often changes a share by 10 to 60% of itself, and typically moves a centre by 0.1 eV, or by 0.3 for an early metal's d and 0.7 for a metal's p."}, "notes": ["Our DFT code projects the states on free atoms' orbitals, made orthogonal by Löwdin's method, and our own script averages over energy, so counts and shares are approximate.", "A shell's centre is the mean energy of the middle 80% of its filled states, over all its element's atoms, and its marks are the means around their 10% and 90% points. Its count includes its share of the bonds, so a formally empty shell has one too.", "What a shell has below the lowest energy that is counted, as in the 2s bands of N, O and F, is left out, so its count can be short.", "Energies are from the valence-band top, and states are counted down to −12 eV. A shell may have gaps between its marks, so its centre is a mean and needn't be a level. Weight in a distant band can pull a mark far out, and the centre too.", "The shares of the highest filled and the lowest empty state are means over any states that are degenerate with them. Those within 0.3 eV can differ, since a flatter band nearby can outweigh that state.", "The d shell of Ac is wide enough to take in part of the neighbours' states, so its weight in the filled states can be too high.", "The f shell of Ac is empty in the free atom, so its count is mixed in from other states, and its weight in the filled states depends much on the projection.", "The values leave out spin–orbit coupling.", "The remaining notes are on the crystal's structure and ground state.", "r²SCAN puts Cu's and Ag's filled d levels too high, so such a compound's gap is typically 0.6 to 1.1 eV too narrow, and can close."], "caution": "Some of these results are doubtful; see the notes after them.", "values": {"filled_shells": {"Ag 4d": {"electrons_per_atom": 9.8, "centre_eV": -3.52, "lower_mark_eV": -4.7, "upper_mark_eV": -1.6}, "Ac 6d": {"electrons_per_atom": 1.2, "centre_eV": -2.83, "lower_mark_eV": -4.3, "upper_mark_eV": -1.5}, "Ac 5f": {"electrons_per_atom": 0.4, "centre_eV": -2.24, "lower_mark_eV": -4.2, "upper_mark_eV": -0.8}, "O 2p": {"electrons_per_atom": 4.6, "centre_eV": -2.37, "lower_mark_eV": -3.2, "upper_mark_eV": -1.5}, "S 3p": {"electrons_per_atom": 4.8, "centre_eV": -2.37, "lower_mark_eV": -4.6, "upper_mark_eV": -0.6}}, "shares_within_0.3_eV_of_the_valence_band_top_percent": {"S 3p": 66, "Ag 4d": 22, "O 2p": 6, "Ac 5f": 2, "Ac 6d": 2, "the rest": 2}, "shares_within_0.3_eV_of_the_conduction_band_bottom_percent": {"S 3p": 25, "Ac 6d": 3, "O 2p": 2, "Ac 5f": 1, "the rest": 70}, "shares_of_the_highest_filled_state_percent": {"S 3p": 68, "Ag 4d": 20, "O 2p": 9, "Ac 6d": 1, "Ac 5f": 1, "the rest": 2}, "shares_of_the_lowest_empty_state_percent": {"S 3p": 21, "Ac 6d": 3, "Ac 5f": 1, "the rest": 76}}, "structure": {"origin_choice": 2, "cell": {"a": 4.176, "c": 9.219}, "sites": [["Ag", "2a", 0.75, 0.25, 0], ["Ac", "2c", 0.25, 0.25, 0.3587], ["O", "2b", 0.75, 0.25, 0.5], ["S", "2c", 0.25, 0.25, 0.8171]], "relaxed_in": "r²SCAN", "starting_structure": "a calculated one from the Alexandria database"}, "ground_state": {"method": "r²SCAN", "program": "our DFT code", "energy_above_hull_meV_per_atom": 0, "magnetic_order": "none"}, "notes_on_the_results": {"notes": ["The rest of the states lies in shells that aren't named, such as most elements' outer s, or in no orbital, as between the atoms. At the conduction-band bottom it is so large that the named shells are a poor description. Most metals' empty p shells aren't projected on, so their neighbours' counts and shares take in part of that weight."]}, "run_times": {"this_property": ["Our DFT code, r²SCAN single point with density of states (8 atoms, 108 k-points, 1,014-point k-mesh for the density of states): 6 s on 16 vCPUs (AMD EPYC)."]}}